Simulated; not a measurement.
{"formula": "Pd(BF4)F", "space_group": "P4/n", "property": "band gap and magnetic moments under pressure", "method": {"name": "r²SCAN, from cells of slightly less and more volume with the shape and atoms relaxed, at 0 K", "program": "dft", "known_error": "In our tests of r²SCAN on nine mostly stiff crystals without moments, the gap's dE/d ln V was on average 1.0 eV from the measured one and its dE/dP 7 meV per GPa, though a soft crystal's error per GPa can be many times that, and those tests say nothing of a magnet's slopes."}, "notes": ["The remaining notes are on the crystal's structure and ground state.", "r²SCAN can choose the wrong magnetic order, or give one to a crystal that really has none."], "caution": "Some of these results are doubtful; see the notes after them.", "values": {"gap_slope_with_pressure_meV_per_GPa": -20.3, "gap_slope_with_log_volume_eV": 0.73, "least_direct_gap_slope_with_log_volume_eV": 0.7, "log_moment_slope_with_log_volume": 0.02, "hydrostatic_bulk_modulus_GPa": 36.0}, "structure": {"origin_choice": 2, "cell": {"a": 6.504, "c": 4.145}, "sites": [["Pd", "2c", 0.25, 0.25, 0.183], ["B", "2a", 0.25, 0.75, 0], ["F", "2c", 0.25, 0.25, 0.6833], ["F", "8g", 0.0876, 0.6827, 0.8041]], "relaxed_in": "r²SCAN", "starting_structure": "a calculated one, made by putting other elements into a structure from the Materials Project or the Crystallography Open Database and relaxing it with the learned potential PET-OMat"}, "ground_state": {"method": "r²SCAN", "program": "dft", "energy_above_hull_meV_per_atom": 0, "band_gap_eV": 1.53, "magnetic_order": "antiferromagnetic"}, "notes_on_the_results": {"notes": ["With 2% less and more volume (steps of 0.02 in ln V), and the shape and atoms relaxed, in the same magnetic order, the pressure changes by +0.75 and −0.69 GPa, which is a bulk modulus of 36.0 GPa. Each 1% of volume changes a by 0.41% and c by 0.17%.", "The r²SCAN gap changes by −15 meV when squeezed and by +14 meV when stretched, so dE/d ln V is 0.73 eV and dE/dP is −20.3 meV per GPa.", "The least direct gap changes by −15 meV when squeezed and by +13 meV when stretched, so its dE/d ln V is 0.70 eV and its dE/dP is −19.5 meV per GPa.", "The integral of the spin density's size, which is 0.26 μB per atom, changes by −0.04% when squeezed and by +0.03% when stretched, so d ln m/d ln V is 0.02.", "A slope of under 1 eV in the volume is within the method's error, so even its sign is unsure.", "The remaining notes are on the crystal's structure and ground state.", "Without a U, the gap in r²SCAN of a compound with moments on an open d shell can be several times too narrow."]}, "run_times": {"this_property": ["r²SCAN relaxation in a fixed cell, 7 runs (28 atoms, 108 k-points, spin-polarised): from 25 s (2 steps) to 41 s (4 steps) on 16 vCPUs (AMD EPYC), summing to 3.8 min.", "r²SCAN single point with band energies, 3 runs (28 atoms, 108 k-points, spin-polarised): from 23 s (bands at 26 k-points) to 31 s (bands at 49 k-points) on 16 vCPUs (AMD EPYC), summing to 85 s.", "Together these used 84 vCPU-minutes."]}}